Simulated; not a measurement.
{"step": "SiH3N(CH3)2* → N(CH3)2* + SiH3*", "covered_by": "W*, 23 in the cell, or 18.5 a nm²", "face": "tetragonal WSi₂(112)", "about": "Part of a network of reactions for the thermal atomic layer deposition of WSi2 on itself. The slab was cut from the crystal at rev-vdW-DF2's lattice (a = 3.226, c = 7.858 Å), and is 8.4 Å thick, with its lowest 57% of atoms held and Si outermost. In rev-vdW-DF2 it had the lowest surface energy of 19 endings of 9 low-index faces that aren't polar, each in its smallest cell, at chemical potentials midway between those of the film's equilibria with its two neighbouring solids. In rev-vdW-DF2's tests of this slab with Cl, CO and an adatom, a finer k-mesh than the energies' moved an energy of adsorption by up to 0.005 eV (0.3%), a wider cell (where the site was the same) by 0.04 eV (2.4%), and more held layers by 0.09 eV (5.5%), where the percentages are of those energies' mean size. Its outer atoms shift off their symmetric places, in patterns that lie within 0.02 eV a cell of one another. The film is taken to be this form of the crystal, though it may grow in another, or be amorphous.", "method": "Plane-wave PAW DFT in our DFT code. rev-vdW-DF2 made the structures and vibrations, from starts that learned potentials proposed, and r²SCAN+rVV10, optB88-vdW and RPBE are single points on those structures. optB88-vdW is close kin to rev-vdW-DF2, so their agreement shows little. RPBE has no dispersion, so it binds large fragments too weakly, to the slab and to each other. A star marks what is adsorbed. Energies are electronic, with no zero-point energy unless they say so. PET-MAD ran with D3 dispersion. The slab is W24Si60, with its lowest 48 atoms held, in a cell of 1.24 nm² by 27.5 Å, with a dipole correction. Its k-mesh is 2×2 shifted for structures and 3×3 for energies, which are extrapolated from a Gaussian smearing of 0.2 eV. Each energy had a search for lower electronic states. rev-vdW-DF2's also tested for a magnet, and the other methods have spin only where it found one. In a bond or a structure the slab's atoms are marked (s) and the layer's (l), and z is from the slab's highest atom under the layer alone. Atoms count as bonded within 1.22 times the sum of their covalent radii plus 0.1 Å, and hollows of different stacking aren't told apart. Wavenumbers are with the slab held still, so by the reduced mass the stretch of a bond to one of its atoms is too low, by up to about half where that atom is much the lighter. The layer is held still too, so the stretch of a heavy atom's bond to one of its light atoms can be several times too low. The layer serves as the surface. Its atoms stay near their places in the lowest arrangement found in which all touch the slab, and none of the slab's moves by over about 1.8 Å. Each energy is taken against that layer alone. Whatever the equation names is added to the whole layer. Whether such a layer would form, or last at a process's temperature, isn't tested here. Each reactant and product is at its lowest found, in a cell of its own with the whole layer.", "the_layer_alone_in_rev-vdW-DF2": {"copies_by_their_bonds": {"W to 1 Si": 8, "W to 5 Si and 2 W": 5, "W to 2 Si": 4, "W to 3 Si and 1 W": 3, "W to 2 Si and 1 W": 2, "W to 5 Si and 1 W": 1}, "contacts_of_bonding_length_between_copies": {"W–W": 73}}, "search": "The learned potential PET-MAD began 36 scans and 80 guesses with the bonds half made, and refined the lowest. DFT tried 3 of its lowest paths, and a lower one may exist. Moves between sites are taken to be faster than the step.", "known_errors": ["Against 15 barriers of small molecules on Ru, Rh, Ir and NiAl, derived from measurements (three are those of functionals that match molecular beams, one of them RPBE), the mean absolute error was 0.41 eV (46% of the mean size) in rev-vdW-DF2, 0.50 (55%) in r²SCAN+rVV10, 0.35 (39%) in optB88-vdW and 0.16 (18%) in RPBE. On average rev-vdW-DF2 put the 7 from the gas 0.56 eV (77%) too low, the 5 splittings on the surface 0.29 eV (31%) too low and the 3 recombinations 0.28 eV (22%) too high. In rev-vdW-DF2, 29 differences between them of over 0.2 eV (0.87 on average) were 58% off, and 86% had the right sign. So rev-vdW-DF2 missed our pass mark (0.2 eV and 25%, with differences under 50% off and 85% right in sign). RPBE met it. Trends between faces are barely tested. No measured case had a halogen, a precursor or a large ligand, or was on Mo or a silicide.", "That check is of clean faces. Among spectators only two values were checked, water's binding among O on Ru and CO's barrier to burning among O on Rh (with 0.44 of a layer, against the measured 0.5), and the mean absolute error was 0.18 eV (20% of the mean size) in rev-vdW-DF2, 0.33 (37%) in r²SCAN+rVV10, 0.18 (21%) in optB88-vdW and 0.27 (30%) in RPBE. These are too few for a pass.", "A lower arrangement may exist. A fragment that is no step's reactant has seldom had such a start.", "Of 161 random states and tops on covered faces, a search twice as long from another seed found one lower by over 0.1 eV for 29 (18%), by 1.12 eV at most, and only a higher one for 25. It found one for 1 of the 2 that had none.", "In 14 random cases with no spin in the narrower cells, VASP's r²SCAN+rVV10 gave the saddles' heights over their two ends within 0.008 eV of this program's on average (1.0% of their mean size), and 0.04 eV at worst."], "outcome": "The top is a saddle that was converged on DFT's forces, with a negative curvature along its mode. DFT relaxations from its two sides gave the structures before and after it. Those could stop at 0.05 eV/Å, so either may be a shelf and no true minimum.", "top_above_the_reactants_eV": {"covered": {"r²SCAN+rVV10": 1.08, "optB88-vdW": 1.08, "RPBE": 1.0}, "clean": {"rev-vdW-DF2": 0.61, "r²SCAN+rVV10": 0.7, "optB88-vdW": 0.64, "RPBE": 0.63}}, "top_above_the_free_molecule_eV": {"covered": {"r²SCAN+rVV10": -3.37, "optB88-vdW": -2.71, "RPBE": -1.69, "signs": "agree"}, "clean": {"rev-vdW-DF2": -0.71, "r²SCAN+rVV10": -0.73, "optB88-vdW": -0.69, "RPBE": 0.39}}, "rise_of_the_top_from_the_clean_face_eV": {"r²SCAN+rVV10": -2.65, "optB88-vdW": -2.02, "RPBE": -2.08, "signs": "agree"}, "rates": {"about": "By transition-state theory, at kT/h over the highest in free energy of the top and the two sides, with no tunnelling, diffusion or count of equivalent paths. Where two fragments meet, a constant is per site, and is to be multiplied by both coverages. The adsorbate's atoms vibrate harmonically on a rigid slab, with imaginary modes and those under 50 cm⁻¹ raised to that, which understates the entropy of what is loosely bound. They leave out the layer's own vibrations and the entropy of its arrangements. The products apart have no energy here, so no rise to them is counted.", "°C": [200, 300, 400], "forward": {"rev-vdW-DF2_zero_point_change_to_the_top_eV": -0.04, "rev-vdW-DF2_prefactor_over_the_top_at_300_°C_per_s": "4.5e+12", "log10_rate_constant_per_s": {"rev-vdW-DF2": [3.1, 4.8, 5.9], "r²SCAN+rVV10": [1.5, 3.5, 4.9], "optB88-vdW": [1.6, 3.5, 4.9], "RPBE": [2.4, 4.2, 5.5], "range": [1.6, 1.3, 1.0], "range_without_RPBE": [1.6, 1.3, 1.0]}}, "from_the_gas": {"about": "Of an ideal gas that is trapped at every collision, and then either leaves or takes this step, on 15 sites a nm².", "collisions_per_site_and_s_at_10_Pa": [9300.0, 8500.0, 7800.0], "log10_chance_per_collision": {"rev-vdW-DF2": [0.0, 0.0, 0.0], "r²SCAN+rVV10": [0.0, 0.0, 0.0], "optB88-vdW": [0.0, 0.0, 0.0], "RPBE": [0.0, 0.0, 0.0], "range": [0.0, 0.0, 0.0], "range_without_RPBE": [0.0, 0.0, 0.0]}}}, "in_rev-vdW-DF2": {"apart": {"SiH3N(CH3)2*": "N to 1 W; Si to 3 W; H to 1 W (×2)", "SiH3*": "Si to 3 W; H to 1 W (×2)"}, "along_the_path": {"before": {"eV_against_the_top_on_the_structures_mesh": -0.03, "parting_N5–Si10_Å": 1.97, "bonded": "N to 1 W; Si to 5 W; H to 1 W (×3)"}, "top": {"eV_against_the_top_on_the_structures_mesh": 0.0, "parting_N5–Si10_Å": 2.23, "bonded": "N to 1 W; Si to 6 W; H to 1 W (×3)"}, "after": {"eV_against_the_top_on_the_structures_mesh": -3.02, "parting_N5–Si10_Å": 4.32, "bonded": "N to 2 W; Si to 7 W; H to 1 W; H to 2 W (×2)"}}, "at_the_top": {"bonds_to_the_slab_Å": {"N5–W(l)": [2.15], "Si10–W(l)": [2.61, 2.64, 2.75, 2.75, 2.99, 3.14], "H11–W(l)": [2.01], "H12–W(l)": [1.88], "H13–W(l)": [1.88]}, "own_bonds_Å": {"C1–N5": 1.47, "N5–C6": 1.46, "N5–Si10": 2.23, "Si10–H11": 1.65, "Si10–H12": 1.72, "Si10–H13": 1.69}, "bader_charge_e": -0.93, "bader_charges_e": {"C1": 0.31, "N5": -1.16, "C6": 0.32, "Si10": 1.3}, "work_function_eV": {"the_layer_alone": 4.53, "with_it": 4.18}, "wavenumbers_cm-1": "161i 97 107 161 205 217 241 270 307 324 359 508 630 767 825 872 885 1006 1048 1075 1088 1104 1165 1178 1265 1362 1367 1377 1391 1404 1409 1420 1427 2797 2855 2883 2921 2933 2962"}}, "notes": ["SiH3N(CH3)2* is bound differently on the clean face (N to 1 Si), so the two faces' values are of unlike states.", "Past the top further bonds part, to give N(CH3)2* + SiH* + 2 H*, so the path doesn't end at the equation's products."], "doubts": ["Some of these results are doubtful; see the notes after them."], "notes_on_the_results": {"doubts": ["SiH3N(CH3)2* has a pose 0.11 eV lower in rev-vdW-DF2 that counts as broken, though its Si–H distance is only 1.95 Å, so its energy depends on where a bond is taken to end.", "In rev-vdW-DF2 2 of 4 starts of SiH3N(CH3)2* didn't stay as they were. The lowest of those became SiH2N(CH3)2* + H*, 0.11 eV below the given state, which may be short-lived.", "On PET-MAD 63 of 112 starts of SiH3N(CH3)2* broke up, so it may split as it lands. Its state is only the lowest that stayed whole.", "In rev-vdW-DF2 1 of 5 starts of SiH3* didn't stay as they were. The lowest of those became SiH* + 2 H*, 0.40 eV below the given state, which may be short-lived.", "The layer itself may not last. In rev-vdW-DF2 a structure of it in which a copy rose out of contact with the slab lay 0.14 eV lower, and was set aside."]}, "run_times": ["a search for a fragment's layers with the learned potential PET-MAD (112 atoms): 5,081 s on 16 vCPUs (AMD EPYC).", "anneals by molecular dynamics, and relaxations with a learned potential, and not DFT (107 atoms): 39 s on one shared H100.", "relaxations with a learned potential, and not DFT (107 atoms): 2 s on one shared H100.", "rev-vdW-DF2 relaxation of a slab in our DFT code, 5 runs (107 atoms): 152 to 256 s each on 16 vCPUs (AMD EPYC, Intel Xeon).", "rev-vdW-DF2 single point on a slab in our DFT code, with a search for lower electronic states, 4 runs (107 to 120 atoms): 27 to 498 s each on 16 vCPUs (AMD EPYC).", "a search for a fragment's poses with the learned potential PET-MAD (120 atoms): 2,329 s on 16 vCPUs (Intel Xeon).", "a search for a step's saddles with the learned potential PET-MAD (120 atoms): 5,582 s on 16 vCPUs (Intel Xeon).", "rev-vdW-DF2 search for a saddle and its ends in our DFT code, with the learned potential PET-MAD choosing the steps (120 atoms): 1,981 s on 16 vCPUs (AMD EPYC).", "r²SCAN+rVV10 single point on a slab in our DFT code, with a search for lower electronic states, 2 runs (107 to 120 atoms): 396 to 413 s each on 16 vCPUs (Intel Xeon).", "optB88-vdW single point on a slab in our DFT code, with a search for lower electronic states, 2 runs (107 to 120 atoms): 53 to 122 s each on 16 vCPUs (AMD EPYC, Intel Xeon).", "RPBE single point on a slab in our DFT code, with a search for lower electronic states, 2 runs (107 to 120 atoms): 47 to 91 s each on 16 vCPUs (AMD EPYC, Intel Xeon).", "rev-vdW-DF2 force constants of an adsorbate by finite differences in our DFT code, 3 runs (120 atoms): 505 to 1,355 s each on 16 vCPUs (AMD EPYC, Intel Xeon)."]}